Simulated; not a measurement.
{"formula": "Sr3Pd2Cu4", "space_group": "C2/m", "property": "electric field gradients and quadrupole couplings", "method": {"name": "r²SCAN", "program": "our DFT code", "known_error": "In our tests on 74 crystals, 83 quadrupole couplings of various elements lay typically 10% from the measured ones, and within 25% four times in five, though small ones can be far off."}, "notes": ["The gradients are for atoms at rest. Vzz is the tensor's principal value of largest size. A coupling is the size of eQVzz/h, for the isotope's tabulated quadrupole moment Q (Stone, IAEA, INDC(NDS)-0833, 2021). A site's number counts its element's sites in the structure's order.", "The gradient at Pd is what is left of large parts that cancel. In our repeats of gradients over 0.3 × 10²¹ V/m² that passed our other checks, our DFT code's and VASP's sizes differed by over a quarter at 3 of 36 sites of Pd and 12 of 55 of Pt."], "caution": "Some of these results are doubtful; see the notes after them.", "values": {"sites": {"Sr1": {"Vzz_1e21_V_per_m2": -3.82, "asymmetry": 0.41, "isotope": "87Sr", "quadrupole_coupling_size_MHz": 28.2, "highest_NQR_line_MHz": 4.63}, "Sr2": {"Vzz_1e21_V_per_m2": -3.95, "asymmetry": 0.11, "isotope": "87Sr", "quadrupole_coupling_size_MHz": 29.1, "highest_NQR_line_MHz": 4.85}, "Pd": {"Vzz_1e21_V_per_m2": 5.91, "asymmetry": 0.19, "isotope": "105Pd", "quadrupole_coupling_size_MHz": 94.4, "highest_NQR_line_MHz": 28.1}, "Cu1": {"Vzz_1e21_V_per_m2": 4.88, "asymmetry": 0.18, "Vzz_axis": "at 90° to its shortest bond (to Cu)", "isotope": "63Cu", "quadrupole_coupling_size_MHz": 25.9, "highest_NQR_line_MHz": 13.0}, "Cu2": {"Vzz_1e21_V_per_m2": 4.36, "asymmetry": 0.18, "Vzz_axis": "at 90° to its shortest bond (to Cu)", "isotope": "63Cu", "quadrupole_coupling_size_MHz": 23.2, "highest_NQR_line_MHz": 11.7}}}, "structure": {"cell": {"a": 11.266, "b": 4.272, "c": 8.558, "beta": 101.99}, "sites": [["Sr", "2a", 0, 0, 0], ["Sr", "4i", 0.3314, 0, 0.3363], ["Pd", "4i", 0.3896, 0, 0.7258], ["Cu", "4i", 0.0514, 0, 0.3911], ["Cu", "4i", 0.2755, 0, 0.9488]], "relaxed_in": "r²SCAN", "starting_structure": "a calculated one from the Alexandria database"}, "ground_state": {"method": "r²SCAN", "program": "our DFT code", "energy_above_hull_meV_per_atom": 46, "magnetic_order": "none"}, "notes_on_the_results": {"notes": ["By Löwdin's projections, Cu1's d orbitals hold 9.79 electrons, and dxy + dx²−y² − (dxz + dyz)/2 − dz² is −0.02, with z along the axis of Vzz; Cu2's d orbitals hold 9.79 electrons, and dxy + dx²−y² − (dxz + dyz)/2 − dz² is −0.02, with z along the axis of Vzz. These counts move charge from anions to cations, so they compare only between sites with like neighbours, and to about 0.03 electron. A positive imbalance makes Vzz more positive, but uneven p orbitals, which aren't counted, often outweigh it.", "At Sr1, Sr2 and Pd, a coarser mesh of k-points may change the gradient by up to a quarter, or by 0.04 × 10²¹ V/m² where it is small."]}, "run_times": {"this_property": ["Our DFT code, r²SCAN single point with electric field gradients, 2 runs (9 atoms): 27 s (1,080 k-points) and 51 s (2,304 k-points) on 16 vCPUs (AMD EPYC).", "Our DFT code, r²SCAN single point (9 atoms, 480 k-points): 20 s on 16 vCPUs (AMD EPYC).", "Together these used 26 vCPU-minutes."]}}